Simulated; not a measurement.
{"formula": "Fe2MnGa", "space_group": "I4mm", "property": "relaxed structure and ground state", "method": {"name": "LAK", "program": "VASP 6.6.1", "in_general": "The crystal is relaxed with density functional theory in VASP, a plane-wave PAW code, using LAK, a meta-GGA functional, with spin. DFT starts from a learned potential's guess (PET-MAD or PET-OMat) where that lies near the starting structure, and from the starting structure too where the guess goes far. A few collinear magnetic orders are tried wherever a moment survives, and the relaxation keeps the starting symmetry unless such an order lowers it. All this is at 0 K, for perfectly ordered crystals, without zero-point energy, spin–orbit coupling, a Hubbard U or long-range dispersion forces. VASP gives the energies, forces and stresses, and our own optimiser moves the atoms and the cell, with the stress corrected for the finite cutoff."}, "values": {"volume_Å3_per_atom": 14.15, "density_g_per_cm3": 6.93, "formation_energy_eV_per_atom": -0.031, "band_gap_eV": 0.0, "magnetic_order": "ferromagnetic", "net_spin_moment_μB_per_formula_unit": 9.5, "largest_atomic_spin_moment_μB": 3.71}, "structure": {"cell": {"a": 3.732, "c": 8.132}, "sites": [["Fe", "4b", 0, 0.5, 0], ["Mn", "2a", 0, 0, 0.2505], ["Ga", "2a", 0, 0, 0.7482]], "relaxed_in": "LAK", "starting_structure": "a calculated one from the Materials Project", "before_relaxation": {"space_group": "Fm-3m", "cell": {"a": 5.693}, "sites": [["Fe", "8c", 0.25, 0.25, 0.25], ["Mn", "4a", 0, 0, 0], ["Ga", "4b", 0.5, 0.5, 0.5]]}}, "notes_on_the_results": {"notes": ["Relaxed Fe₂MnGa: space group I4mm, which is within 0.1 Å of space group I4/mmm, 4 atoms in the primitive cell, 14.15 Å³ per atom, 6.93 g/cm³", "The crystal began in space group Fm-3m with 4 atoms in the primitive cell, and lost some of that symmetry.", "Neighbours: Fe has 4 Fe at 2.64 Å, 4 Ga (2 at 2.75 and 2 at 2.77 Å) and 4 Mn at 2.76 Å [cuboctahedron]. Mn has 4 Ga at 2.64 Å and 8 Fe at 2.76 Å [cuboctahedron]. Ga has 4 Mn at 2.64 Å and 8 Fe (4 at 2.75 and 4 at 2.77 Å) [cuboctahedron]. The shortest Mn–Mn distance is 3.73 Å and Ga–Ga 3.73 Å.", "Formation energy: −0.031 eV per atom, from ferromagnetic bcc Fe (space group Im-3m), antiferromagnetic δ-Mn (space group Im-3m, not its usual form) and α-Ga (space group Cmce).", "Magnetism: ferromagnetic, with a net moment of 9.50 μB per formula unit (μ₀M = 1.955 T). The moments within atomic spheres, whose radii are about 0.4 of each atom's shortest bond and so grow with it, are Fe 3.13, Mn 3.71, Ga −0.14 μB.", "This is the lowest state found from 19 collinear starts. On one structure from earlier in the search, far from the final one, rougher runs with fewer k-points give the states these energies in meV per Fe or Mn atom, by the share of pairs that are opposed: half of Fe–Mn at 2.74 Å and 1/3 of Fe–Fe at 3.17 Å, −39; parallel, 0; 1/4 of Fe–Mn at 2.74 Å and half of Fe–Fe at 3.17 Å, +40; Fe opposed to Mn (all of Fe–Mn at 2.74 Å and none of Fe–Fe at 3.17 Å), +62. With each relaxed and with the full k-points, the best other state lies 61 meV per Fe or Mn atom higher. The list leaves out further states, from +53 up.", "Parallel spins gain 246 meV per Fe or Mn atom by a distortion that changes the crystal's symmetry, to which an opposed order led, and the comparison allows for that.", "Band gap (LAK): none, so it is a metal. The density of states at the Fermi level, averaged over about 0.1 eV, is 0.63 per eV per atom. Its spin polarisation is 52%, in favour of the minority spin."]}, "run_times": {"this_calculation": ["The learned potential PET-OMat, first guess at the structure, which DFT may not use (4 atoms): 9 s on 4 vCPUs (AMD EPYC).", "VASP, LAK single point, 27 runs (spin-polarised, light settings): from 1.8 min (4 atoms, 5×5×5 k-mesh) to 3.2 h (8 atoms, 216 k-points) on 4 vCPUs, summing to 6.8 h.", "VASP, LAK single point, 2 runs (spin-polarised): 5.6 min (4 atoms, 2,025 k-points) and 8.1 min (8 atoms, 432 k-points) on 16 vCPUs (AMD EPYC).", "The learned potential PET-OMat, finite-difference Hessian to precondition DFT's relaxation, 8 runs: from 7 s to 14 s (both of those: 8 atoms) on 4 vCPUs, summing to 81 s.", "VASP, LAK relaxation, 2 runs (4 atoms, spin-polarised): 12 min (7×7×7 k-mesh, 4 steps) and 61 min (432 k-points, 7 steps) on 4 vCPUs (AMD EPYC).", "VASP, LAK relaxation, 6 runs (spin-polarised): from 8.4 min (4 atoms, 2,000 k-points, 3 steps) to 64 min (8 atoms, 245 k-points, 18 steps) on 16 vCPUs (AMD EPYC), summing to 3.5 h.", "VASP, LAK single point with band energies (4 atoms, 2,025 k-points, bands at 199 k-points, spin-polarised): 12 min on 16 vCPUs (AMD EPYC).", "Together these used 95 vCPU-hours."]}}